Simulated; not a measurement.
{"formula": "LaRu4Sb12", "space_group": "Im-3", "property": "dilute substitutional solute", "of": {"solute": "Mn"}, "method": {"name": "r²SCAN supercell, relaxed in a fixed cell and corrected for its strain", "program": "dft", "known_error": "In pure non-magnetic metals, plain r²SCAN missed 22 measured heats of solution by 0.13 eV on average and up to 0.5, 32 changes of volume by 0.6 Å³ and up to 3.8, with transition metals' the worst, and 18 bindings with a vacancy by 0.07 eV and up to 0.2, and all three heats at saturation were 0.3 to 0.7 eV too high; no compound was checked."}, "notes": ["One atom of Mn took the place of one of Ru or La or Sb in a supercell of 51 atoms that repeats every 9.3 Å, and the atoms were relaxed in the fixed cell. Each of three unlike sites was calculated.", "The values leave out spin–orbit coupling."], "caution": "Some of these results are doubtful; see the notes after them.", "values": {"replaces": "Ru", "heat_of_solution_from_its_element_eV": -0.79, "chemical_potential_of_the_replaced_atom_for_that_heat_from_its_element_eV": -0.98, "heat_of_solution_at_saturation_eV": -0.32, "change_of_volume_Å3_per_solute_atom": 5.1, "solute_moment_μB": 3.3}, "structure": {"cell": {"a": 9.337}, "sites": [["La", "2a", 0, 0, 0], ["Ru", "8c", 0.25, 0.25, 0.25], ["Sb", "24g", 0, 0.1582, 0.3413]], "relaxed_in": "r²SCAN", "starting_structure": "a calculated one from the Materials Project"}, "ground_state": {"method": "r²SCAN", "program": "dft", "energy_above_hull_meV_per_atom": 0, "magnetic_order": "none"}, "notes_on_the_results": {"notes": ["Its heat of solution on Ru is −0.79 eV, counted from antiferromagnetic δ-Mn (space group Im-3m, lower in r²SCAN than its usual form), so dissolving it gives off heat. That is for the growth of the host that favours the solute most, with a chemical potential, counted from the element at 0 K, of −0.98 eV for Ru, in equilibrium with elemental Sb and solid La₂Sb₅ (structure by analogy). The heat would be 0.82 eV on La and 1.85 eV on Sb, in the growth that favours each. So those differences needn't be site preferences. The Mn prefers the site of Ru to that of La by 2.09 eV where the host is grown poorest in Ru, the site of Ru to that of La by 1.49 eV where it is poorest in La, and the site of Ru to that of La by 1.86 eV where it is poorest in Sb. At saturation the heat on Ru is −0.32 eV, with chemical potentials, counted from the elements at 0 K, of −0.47 eV for Mn and −0.98 eV for Ru, in equilibrium with elemental Sb, solid La₂Sb₅ (structure by analogy) and solid MnSb from the Materials Project. That heat depends on how stable solid La₂Sb₅ really is, for which only a predicted structure was used. With little or no cost even then, it may dissolve far beyond the dilute limit, or form a compound that isn't listed.", "With the Mn on Ru, relaxing moves the nearest atoms: 6 Sb by 0.06 Å outwards. The Mn stays on the site, and as nearest neighbours has 6 Sb at 2.69 Å. By the cell's stress and the host's bulk modulus, each atom of Mn would swell the crystal by 5.1 Å³, or 21% of a mean atom's volume. The Mn has a moment of 3.29 μB. A real solute's may fluctuate or be screened, which this calculation can't show, and its size and heat depend on it. The cell has a net moment of 2.99 μB, along the solute's.", "On La the Mn would change the volume by +10.6 Å³, ends 1.32 Å off the site, has a moment of 4.16 μB, and has 5 Sb at 2.73 to 3.02 Å and 2 Ru at 3.03 Å. On Sb it would change the volume by −3.0 Å³, has a moment of 4.09 μB, and has 2 Ru at 2.64 Å and 2 Sb at 2.89 to 2.94 Å.", "No site between the atoms was calculated. Each cell was relaxed again after the Mn had been pushed 0.3 Å off its place, so that no symmetry could hold it. That lowered the cell's energy by 0.54 eV for the lone Mn on La, and the results above are for that form. A lower form may still have been missed. Zero-point motion and the entropy of vibrations are left out.", "The remaining notes are on the crystal's structure and ground state.", "The ground state's Fermi level lies about 0.7 eV below a gap of about 0.4 eV, with 1 hole between them for every 17 atoms."]}, "run_times": {"this_property": ["Choice of a supercell: 2 s on 16 vCPUs (Intel Xeon).", "r²SCAN single point, 11 runs: from 22 s (17 atoms, 432 k-points) to 8.0 min (51 atoms, 144 k-points, spin-polarised) on 16 vCPUs (AMD EPYC), summing to 27 min.", "r²SCAN relaxation in a fixed cell, 13 runs (51 atoms, 15 k-points): from 21 s (5 steps) to 5.1 min (spin-polarised, 12 steps) on 16 vCPUs, summing to 21 min.", "Together these used 13 vCPU-hours.", "Its runs, timed or not, include those on the perfect crystal, but not any shared ones behind its elements' energies and its competing phases."]}}